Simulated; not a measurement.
{"formula": "C30H14F10", "space_group": "P-1", "property": "relaxed structure and formation energy", "method": {"name": "r²SCAN+rVV10", "program": "dft", "known_error": "On molecular and organic crystals with hydrogen in our tests, none with a Hubbard U, it put 14 formation energies 0.1 eV per atom below their measured enthalpies, and made volumes 5% too small, on average. Its competing phases and elements may have used any of our builds. Put on one zero, their energies agreed within 0.13 meV per atom in nine of ten, but about one magnetic run in fifty ended in another state."}, "notes": ["The hull is built from a list of measured and predicted phases of these elements, in the same method. Most of those were relaxed by a learned potential and then loosely by DFT, which in a few left the potential's cell as it was.", "The formation energy leaves out zero-point energy, which matters with so much hydrogen.", "The cohesive energy is relative to free atoms, and not to free molecules.", "An organic compound can lie far above the hull and still keep, since its bonds change only over high barriers.", "The groups are judged by their atoms' distances, and leave out bonds to metals.", "A label such as C1 counts that element's sites, in the structure's order.", "The formation energy is relative to graphite, H₂ molecules and F₂ molecules.", "Our list of phases has no other structure of this formula, so none was compared."], "caution": "Some of these results are doubtful; see the notes after them.", "structure": {"cell": {"a": 5.953, "b": 7.264, "c": 12.818, "alpha": 79.56, "beta": 83.49, "gamma": 86.35}, "sites": [["C", "2i", 0.0087, 0.0162, 0.1897], ["C", "2i", 0.033, 0.2061, 0.5226], ["C", "2i", 0.0459, 0.5189, 0.7461], ["C", "2i", 0.0536, 0.6777, 0.5591], ["C", "2i", 0.0657, 0.0389, 0.704], ["C", "2i", 0.0671, 0.8499, 0.3691], ["C", "2i", 0.0607, 0.5288, 0.1515], ["C", "2i", 0.0671, 0.3719, 0.3357], ["C", "2i", 0.2258, 0.9645, 0.1514], ["C", "2i", 0.2862, 0.8014, 0.327], ["C", "2i", 0.2863, 0.4692, 0.1257], ["C", "2i", 0.2944, 0.3154, 0.3101], ["C", "2i", 0.365, 0.8565, 0.2208], ["C", "2i", 0.3926, 0.523, 0.0181], ["C", "2i", 0.3999, 0.3613, 0.2083], ["H", "2i", 0.0305, 0.3853, 0.9099], ["H", "2i", 0.2029, 0.1464, 0.5088], ["H", "2i", 0.2197, 0.4708, 0.7281], ["H", "2i", 0.2231, 0.6151, 0.549], ["H", "2i", 0.2852, 0.6087, 0.9637], ["H", "2i", 0.3905, 0.2342, 0.3709], ["H", "2i", 0.426, 0.6867, 0.8078], ["F", "2i", 0.1261, 0.881, 0.8768], ["F", "2i", 0.2765, 0.9825, 0.6711], ["F", "2i", 0.2977, 0.0183, 0.0494], ["F", "2i", 0.4289, 0.6971, 0.3899], ["F", "2i", 0.4261, 0.1948, 0.8158]], "relaxed_in": "r²SCAN+rVV10", "before_relaxation": {"source": "a measured one from the Crystallography Open Database", "space_group": "P-1", "cell": {"a": 6.062, "b": 7.447, "c": 13.057, "alpha": 78.44, "beta": 82.97, "gamma": 85.69}, "sites": [["C", "2i", 0.0121, 0.0106, 0.1932], ["C", "2i", 0.0379, 0.2084, 0.52], ["C", "2i", 0.0387, 0.5224, 0.7473], ["C", "2i", 0.0477, 0.6792, 0.561], ["C", "2i", 0.0633, 0.0438, 0.7027], ["C", "2i", 0.064, 0.8469, 0.371], ["C", "2i", 0.0663, 0.5268, 0.1518], ["C", "2i", 0.0702, 0.3703, 0.3337], ["C", "2i", 0.2242, 0.9589, 0.1563], ["C", "2i", 0.2795, 0.7971, 0.3302], ["C", "2i", 0.2888, 0.4673, 0.1263], ["C", "2i", 0.2946, 0.3127, 0.3089], ["C", "2i", 0.3609, 0.8507, 0.2254], ["C", "2i", 0.3959, 0.5234, 0.0187], ["C", "2i", 0.3985, 0.3597, 0.2072], ["H", "2i", 0.0108, 0.4, 0.8999], ["H", "2i", 0.1808, 0.1589, 0.5051], ["H", "2i", 0.1864, 0.4829, 0.7329], ["H", "2i", 0.1917, 0.6296, 0.5491], ["H", "2i", 0.3106, 0.5992, 0.9713], ["H", "2i", 0.373, 0.2429, 0.3612], ["H", "2i", 0.4547, 0.6816, 0.8077], ["F", "2i", 0.1198, 0.8855, 0.8738], ["F", "2i", 0.273, 0.9859, 0.6699], ["F", "2i", 0.2997, 0.009, 0.0552], ["F", "2i", 0.4196, 0.6926, 0.3938], ["F", "2i", 0.4325, 0.2014, 0.8092]]}}, "values": {"formation_energy_eV_per_atom": -0.324, "energy_above_hull_meV_per_atom": 321, "cohesive_energy_eV_per_atom": 5.38, "band_gap_eV": 1.36, "gap_is_direct": false, "least_direct_gap_eV": 1.52, "density_g_per_cm3": 1.73, "volume_Å3_per_atom": 10.02, "magnetic_order": "none", "covalent_groups_of_non_metals_per_formula_unit": {"C30H14F10": 1}, "dimensions_of_bonding": 0, "is_polar": false, "nearest_neighbours_Å": {"C–H": 1.08, "C–F": 1.32, "C–C": 1.35}, "neighbours": {"C1, C5, C9, C10 and C13": "1 F at 1.32 to 1.34 Å and 2 C at 1.38 to 1.40 Å", "C2, C3, C4, C7, C12, C14 and C15": "1 H at 1.08 to 1.09 Å and 2 C at 1.35 to 1.45 Å (C–C–C 121 to 129°)", "C6, C8 and C11": "3 C at 1.40 to 1.45 Å", "H1, H2, H3, H4, H5, H6 and H7": "1 C at 1.08 to 1.09 Å", "F1, F2, F3, F4 and F5": "1 C at 1.32 to 1.34 Å"}, "lowest_mixture_of_other_formulas": [{"formula": "C", "share_of_atoms": 0.537}, {"formula": "HF", "space_group": "Cmc2_1", "share_of_atoms": 0.37, "formation_energy_eV_per_atom": -1.678, "structure_is_from": "our own calculations"}, {"formula": "CH4", "space_group": "I-43m", "share_of_atoms": 0.093, "formation_energy_eV_per_atom": -0.258, "structure_is_from": "the Materials Project"}], "energy_above_that_mixture_meV_per_atom": 321}, "measured": ["Measured at 100 K: a = 6.062 Å, b = 7.447 Å, c = 13.057 Å, α = 78.44°, β = 82.97° and γ = 85.69° (Feast et al., Chemical Communications, 2001; COD 7114924). The relaxed volume is 5.5% smaller. In the measured cell, the relaxed fractional coordinates put every atom but H within 0.10 Å of its measured place, and every H within 0.23 Å. A measured place of H is often rough, above all where it was found with X-rays, which hardly see H and put it too near the atom that it is bonded to."], "notes_on_the_results": {"notes": ["DFT reaches this structure both by itself and after a learned potential has taken the relaxation's first steps. No distortion of lower symmetry was looked for, except any that an order of spins or orbitals brings, so the crystal may be unstable against one.", "Its volume ends 5% smaller than in the measured structure from which it began. The calculation leaves out thermal and zero-point expansion.", "The strongest bonds, judged by their lengths, form separate C₃₀H₁₄F₁₀ groups, and the shortest contact between those is H–F at 2.29 Å. Between atoms other than H it is F–F at 2.61 Å.", "No moments survive from a start with parallel spins.", "The band gap is indirect, from the zone-boundary point k = (0.5, 0, 0.5) to the zone-boundary point k = (0.5, 0.5, 0). The least direct gap lies at the zone-boundary point k = (0.5, 0, 0.5). Here k is in the reciprocal axes of the conventional cell.", "In our tests on crystals of molecules, so narrow a gap in r²SCAN+rVV10 was typically 25 to 40% narrower than HSE06's, which may itself be too narrow."]}, "run_times": {"relaxation_and_ground_state": ["The learned potential PET-MAD, first guess at the structure, which DFT may not use (54 atoms): 44 s on 4 vCPUs (AMD EPYC).", "r²SCAN+rVV10 single point, 2 runs (54 atoms, 18 k-points, spin-polarised): 7 s each on 16 vCPUs (AMD EPYC).", "r²SCAN+rVV10 relaxation, 5 runs (54 atoms): from 8 s (24 k-points, 3 steps) to 36 s (18 k-points, 8 steps) on 16 vCPUs, summing to 1.7 min.", "r²SCAN+rVV10 single point with band energies, 3 runs (54 atoms, 24 k-points): from 7 s (bands at 15 k-points) to 29 s (bands at 104 k-points) on 16 vCPUs, summing to 60 s.", "Together these used 50 vCPU-minutes."]}}